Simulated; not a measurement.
{"formula": "Sc5Pt4Ge6", "space_group": "Immm", "property": "relaxed structure and formation energy", "method": {"name": "r²SCAN", "program": "our DFT code", "known_error": "On alloys and other crystals with few anions or none in our tests, it missed measured formation enthalpies by 0.05 eV per atom and volumes by 1.5% on average. Its competing phases and elements may have used any of our builds. Put on one zero, their energies agreed within 0.13 meV per atom in nine of ten, but about one magnetic run in fifty ended in another state."}, "notes": ["A learned potential took the relaxation's first steps, and DFT finished it. No distortion of lower symmetry was looked for, except any that an order of spins or orbitals brings, so the crystal may be unstable against one.", "The values with spin–orbit coupling rest on a further run, with no atom moved. All the others leave it out. In our tests on six compounds, our DFT code and VASP differed by 0.01 eV per atom on average in the coupling's effect on the formation energy.", "The hull is built from a list of measured and predicted phases of these elements, in the same method. Most of those were relaxed by a learned potential and then loosely by DFT, which in a few left the potential's cell as it was.", "In our tests the cohesive energies of 22 transition metals missed by 0.4 eV per atom on average, and a compound carries its elements' errors in proportion.", "The states at the Fermi level are averaged over about 0.1 eV.", "A label such as Sc1 counts that element's sites, in the structure's order.", "The formation energy is relative to hcp Sc (ferromagnetic in r²SCAN, unlike the real metal; the moments lower that metal by about 40 meV per Sc atom), fcc Pt and diamond Ge.", "Our list of phases has no other structure of this formula, so none was compared."], "values": {"formation_energy_eV_per_atom": -1.003, "energy_above_hull_meV_per_atom": 36, "cohesive_energy_eV_per_atom": 5.41, "band_gap_eV": 0.0, "states_at_fermi_level_per_eV_per_atom": 0.27, "unenhanced_sommerfeld_coefficient_mJ_per_K2_per_mol_of_atoms": 0.63, "density_g_per_cm3": 9.11, "volume_Å3_per_atom": 17.51, "magnetic_order": "none", "formation_energy_with_spin_orbit_eV_per_atom": -0.99, "band_gap_with_spin_orbit_eV": 0.0, "states_at_fermi_level_with_spin_orbit_per_eV_per_atom": 0.26, "dimensions_of_bonding": 3, "is_polar": false, "nearest_neighbours_Å": {"Ge–Ge": 2.44, "Pt–Ge": 2.46, "Sc–Ge": 2.74}, "neighbours": {"Sc1": "8 Ge at 3.05 Å, 4 Pt at 3.41 Å and 2 Sc at 3.62 Å", "Sc2": "6 Ge (2 at 2.75 and 4 at 2.89 Å), 4 Pt at 3.08 Å and 3 Sc (1 at 3.30 and 2 at 3.47 Å)", "Sc3": "6 Ge (2 at 2.74 and 4 at 2.92 Å), 6 Pt (2 at 2.94 and 4 at 3.15 Å) and 3 Sc (2 at 3.47 and 1 at 3.62 Å)", "Pt": "4 Ge (2 at 2.46, 1 at 2.47 and 1 at 2.74 Å), 6 Sc at 2.94 to 3.41 Å and 2 Pt at 3.03 Å", "Ge1": "1 Ge at 2.44 Å, 2 Pt at 2.47 Å and 6 Sc (2 at 2.74 and 4 at 2.89 Å)", "Ge2": "1 Ge at 2.45 Å, 3 Pt (2 at 2.46 and 1 at 2.74 Å) and 5 Sc (1 at 2.75, 2 at 2.92 and 2 at 3.05 Å)"}, "lowest_mixture_of_other_formulas": [{"formula": "ScPtGe", "space_group": "Pnma", "share_of_atoms": 0.8, "formation_energy_eV_per_atom": -1.149, "structure_is_from": "the Materials Project"}, {"formula": "ScGe", "space_group": "Cmcm", "share_of_atoms": 0.133, "formation_energy_eV_per_atom": -0.895, "structure_is_from": "the Materials Project"}, {"formula": "Ge", "share_of_atoms": 0.067}], "energy_above_that_mixture_meV_per_atom": 36}, "structure": {"cell": {"a": 4.063, "b": 9.683, "c": 13.355}, "sites": [["Sc", "2a", 0, 0, 0], ["Sc", "4h", 0, 0.1702, 0.5], ["Sc", "4i", 0, 0, 0.2714], ["Pt", "8l", 0, 0.2667, 0.1669], ["Ge", "4j", 0.5, 0, 0.4087], ["Ge", "8l", 0, 0.3737, 0.3566]], "relaxed_in": "r²SCAN", "before_relaxation": {"source": "a calculated one, made by putting other elements into a structure from the Materials Project or the Crystallography Open Database and relaxing it with the learned potential PET-OMat", "space_group": "Immm", "cell": {"a": 4.057, "b": 9.852, "c": 13.356}, "sites": [["Sc", "2a", 0, 0, 0], ["Sc", "4h", 0, 0.1686, 0.5], ["Sc", "4i", 0, 0, 0.2688], ["Pt", "8l", 0, 0.2701, 0.1697], ["Ge", "4j", 0.5, 0, 0.408], ["Ge", "8l", 0, 0.3734, 0.3598]]}}, "notes_on_the_results": {"notes": ["No lower state came from starting with parallel spins."]}, "run_times": {"relaxation_and_ground_state": ["The learned potential PET-MAD, first guess at the structure, which DFT may not use (15 atoms): 11 s on 4 vCPUs (Intel Xeon).", "Our DFT code, r²SCAN single point, 5 runs (15 atoms): from 10 s (135 k-points, light settings) to 31 s (375 k-points) on 4 vCPUs (Intel Xeon), summing to 1.9 min.", "Our DFT code, r²SCAN relaxation (15 atoms, 135 k-points, 6 steps): 38 s on 4 vCPUs (Intel Xeon 6975P-C).", "Our DFT code, r²SCAN single point with band energies (15 atoms, 160 k-points, bands at 160 k-points): 40 s on 4 vCPUs (AMD EPYC 9R45).", "Our DFT code, r²SCAN single point with density of states (15 atoms, 81 k-points, 648-point k-mesh for the density of states): 35 s on 4 vCPUs (Intel Xeon 6975P-C).", "Our DFT code, r²SCAN+SOC single point with density of states (15 atoms, 81 k-points, 648-point k-mesh for the density of states): 46 s on 16 vCPUs (AMD EPYC).", "Together these used 28 vCPU-minutes."]}}